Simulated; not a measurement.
{"step": "Ti(N(CH3)2)Cp(NH)* → TiCp(NH)* + N(CH3)2*", "abbreviations": {"Cp": "cyclopentadienyl, C5H5"}, "face": "TiN(100)", "about": "Part of a network of reactions for the thermal atomic layer deposition of TiN on itself. The slab was cut from the crystal at rev-vdW-DF2's lattice (a = 4.230 Å), and is 6.4 Å thick, with its lowest 50% of atoms held and N and Ti outermost. In rev-vdW-DF2 it had the lowest surface energy of 6 endings with the film's own formula, of 6 low-index faces that aren't polar, each in its smallest cell. In rev-vdW-DF2's tests of this slab with Cl, CO and an adatom, a finer k-mesh than the energies' moved an energy of adsorption by up to 0.03 eV (1.4%), a wider cell (where the site was the same) by 0.010 eV (0.5%), and more held layers by 0.12 eV (6.2%), where the percentages are of those energies' mean size. Its low work function can bring the program's warning of density in the vacuum, but 7.5 Å more vacuum moved the energies of NH₃, NH₂ and Br by under 0.001 eV (0.1% of their binding). Vibrations are taken on a rigid slab, so by the reduced mass the stretch of a bond to one of its N, other than H's, can be a quarter or more too low.", "method": "Plane-wave PAW DFT in our DFT code. rev-vdW-DF2 made the structures and vibrations, from starts that learned potentials proposed, and r²SCAN+rVV10, optB88-vdW and RPBE are single points on those structures. optB88-vdW is close kin to rev-vdW-DF2, so their agreement shows little, and RPBE has no dispersion, so it binds large fragments too weakly. A star marks what is adsorbed. Each fragment is alone in its cell on a clean face, where a film that grows is crowded and rough. Energies are electronic, with no zero-point energy unless they say so. The slab is Ti60N60, with its lowest 60 atoms held, in a cell of 1.34 nm² by 25 Å, with a dipole correction. Its k-mesh is 2×2 shifted for structures and 2×2 shifted for energies, which are extrapolated from a Gaussian smearing of 0.2 eV. Each energy had a search for lower electronic states. rev-vdW-DF2's also tested for a magnet, and the other methods have spin only where it found one. Wavenumbers are with the slab held still, so by the reduced mass the stretch of a bond to one of its atoms is too low, by up to about half where that atom is much the lighter. Reactants and products are each at their lowest found, and apart, from runs that aren't among those timed here. Atoms count as bonded within 1.22 times the sum of their covalent radii plus 0.1 Å, and hollows of different stacking aren't told apart.", "search": "The learned potential PET-MAD began 18 scans and 40 guesses with the bonds half made, and refined the lowest, which it also tried at 24 other places. Another learned potential climbed from 32 copies of the lowest tops. DFT tried 2 of the lowest paths, and a lower one may exist. Moves between sites and conformers are taken to be faster than the step. One calculator jumped between all these structures, which is the likely cause of any warning on its trajectory's energy.", "known_errors": ["Against 15 barriers of small molecules on Ru, Rh, Ir and NiAl, derived from measurements (three are those of functionals that match molecular beams, one of them RPBE), the mean absolute error was 0.41 eV (46% of the mean size) in rev-vdW-DF2, 0.50 (55%) in r²SCAN+rVV10, 0.35 (39%) in optB88-vdW and 0.16 (18%) in RPBE. On average rev-vdW-DF2 put the 7 from the gas 0.56 eV (77%) too low, the 5 splittings on the surface 0.29 eV (31%) too low and the 3 recombinations 0.28 eV (22%) too high. In rev-vdW-DF2, 29 differences between them of over 0.2 eV (0.87 on average) were 58% off, and 86% had the right sign. So rev-vdW-DF2 missed our pass mark (0.2 eV and 25%, with differences under 50% off and 85% right in sign). RPBE met it. Trends between faces are barely tested. No measured case had a halogen, a precursor or a large ligand, or was on Mo or a silicide.", "In all 26 whole reactions that were checked against tabulated enthalpies (of metal halides, carbonyls and RuO₄), all four methods put the way from the gaseous precursor to the film too far uphill, by a mean 1.6 to 1.9 eV a molecule (47% to 57% of the mean size). Their spread doesn't show this error, and how it's shared among the steps is unknown.", "A random 162 steps were searched again on PET-MAD alone, about three times as hard and from another seed. In rev-vdW-DF2 its top was over 0.1 eV lower (about 14% of a typical barrier) in 24, and that much higher in 11. Only 10 of the lower ones were converged saddles that lead to the products, and those were at most 0.5 eV lower.", "As a test of the program alone, VASP made r²SCAN+rVV10 single points on the same structures for 1099 steps of smaller fragments without spin. Its barriers differed from our DFT code's by a mean 0.004 eV (0.6% of their mean size), and by at most 0.03."], "outcome": "The top is a saddle that was converged on DFT's forces, with a negative curvature along its mode. DFT relaxations from its two sides gave the structures before and after it. Those could stop at 0.05 eV/Å, so either may be a shelf and no true minimum.", "top_above_the_reactants_eV": {"rev-vdW-DF2": 1.79, "r²SCAN+rVV10": 1.87, "optB88-vdW": 1.77, "RPBE": 1.67, "range": "0.20 eV, 11% of their mean size (0.10 eV without RPBE)"}, "reaction_energy_eV": {"rev-vdW-DF2": 1.31, "r²SCAN+rVV10": 1.2, "optB88-vdW": 1.28, "RPBE": 0.8, "range": "0.51 eV, 44% of their mean size (0.11 eV without RPBE)", "signs": "agree"}, "rates": {"about": "By transition-state theory, at kT/h over the highest in free energy of the top and the two sides, with no tunnelling, diffusion or count of equivalent paths. Where two fragments meet, a constant is per site, and is to be multiplied by both coverages. The adsorbate's atoms vibrate harmonically on a rigid slab, with imaginary modes and those under 50 cm⁻¹ raised to that, which understates the entropy of what is loosely bound.", "°C": [200, 300, 400], "forward": {"rev-vdW-DF2_zero_point_change_to_the_top_eV": -0.06, "rev-vdW-DF2_prefactor_over_the_top_at_300_°C_per_s": "2.2e+13", "log10_rate_constant_per_s": {"rev-vdW-DF2": [-5.1, -1.8, 0.5], "r²SCAN+rVV10": [-5.9, -2.5, -0.1], "optB88-vdW": [-4.9, -1.6, 0.7], "RPBE": [-3.8, -0.8, 1.4], "range": [2.1, 1.7, 1.5], "range_without_RPBE": [1.0, 0.9, 0.8]}}, "backward": {"rev-vdW-DF2_zero_point_change_to_the_top_eV": 0.01, "rev-vdW-DF2_prefactor_over_the_top_at_300_°C_per_s": "4.0e+11", "log10_rate_constant_per_s": {"rev-vdW-DF2": [6.3, 7.2, 7.9], "r²SCAN+rVV10": [4.4, 5.6, 6.5], "optB88-vdW": [6.3, 7.2, 7.8], "RPBE": [2.2, 3.9, 5.0], "range": [4.1, 3.3, 2.9], "range_without_RPBE": [1.9, 1.6, 1.4]}}}, "in_rev-vdW-DF2": {"apart": {"Ti(N(CH3)2)Cp(NH)*": "Ti to 1 N and 4 Ti; N to 1 Ti (×2)", "TiCp(NH)*": "Ti to 1 N and 4 Ti; N to 1 Ti", "N(CH3)2*": "N to 1 Ti"}, "along_the_path": {"before": {"eV_against_the_top_on_the_structures_mesh": -1.78, "parting_Ti1–N6_Å": 2.11, "bonded": "Ti to 1 N and 4 Ti; N to 1 Ti (×2)"}, "top": {"eV_against_the_top_on_the_structures_mesh": 0.0, "parting_Ti1–N6_Å": 3.09, "bonded": "Ti to 1 N and 4 Ti; N to 2 Ti; N to 1 Ti"}, "after": {"eV_against_the_top_on_the_structures_mesh": -0.53, "parting_Ti1–N6_Å": 4.69, "bonded": "Ti to 1 N and 4 Ti; N to 1 Ti (×2)"}}, "at_the_top": {"bonds_to_the_slab_Å": {"Ti1–N(s)": [2.01], "Ti1–Ti(s)": [2.8, 2.81, 3.23, 3.37], "N6–Ti(s)": [2.33, 2.56], "N21–Ti(s)": [2.05]}, "own_bonds_Å": {"C2–N6": 1.46, "N6–C7": 1.47, "Ti1–C11": 2.38, "Ti1–C13": 2.4, "C11–C13": 1.42, "Ti1–C15": 2.41, "C13–C15": 1.42, "Ti1–C17": 2.38, "C15–C17": 1.43, "Ti1–C19": 2.37, "C11–C19": 1.42, "C17–C19": 1.42, "Ti1–N21": 1.83}, "bader_charge_e": -0.52, "bader_charges_e": {"Ti1": 1.59, "C2": 0.32, "N6": -1.09, "C7": 0.32, "C11": -0.15, "C13": -0.15, "C15": -0.2, "C17": -0.17, "C19": -0.12, "N21": -1.28}, "work_function_eV": {"clean": 3.18, "with_it": 3.2}, "d_band_centre_of_the_bonded_atoms_when_clean_eV": 0.79, "largest_move_of_a_slab_atom_Å": 0.21, "wavenumbers_cm-1": "139i 45 70 80 93 116 140 166 191 196 217 237 258 280 296 308 347 358 428 462 502 599 602 615 714 763 771 801 824 827 866 884 894 988 998 1006 1037 1047 1066 1103 1105 1111 1164 1235 1347 1349 1363 1380 1402 1413 1414 1424 1432 1442 2831 2834 2870 2878 2965 2967 3036 3123 3127 3137 3153 3414", "structure_Å": "Ti1 0.00 0.00 2.05; C2 3.34 -1.81 2.81; H3 2.77 -1.81 3.76; H4 4.42 -1.83 3.09; H5 3.11 -2.75 2.28; N6 3.02 -0.65 1.98; C7 3.32 0.54 2.79; H8 4.40 0.58 3.03; H9 2.77 0.55 3.75; H10 3.04 1.46 2.25; C11 -0.02 -0.79 4.29; H12 0.86 -0.63 4.92; C13 -0.25 -1.92 3.46; H14 0.40 -2.78 3.34; C15 -1.50 -1.73 2.80; H16 -2.02 -2.47 2.19; C17 -2.02 -0.47 3.22; H18 -2.97 -0.04 2.90; C19 -1.11 0.10 4.14; H20 -1.22 1.07 4.63; N21 0.54 1.75 2.09; H22 0.69 2.55 2.72; Ti(s) -1.52 -1.87 -0.10; Ti(s) 0.67 1.85 0.05; Ti(s) 1.51 -1.10 -0.04; Ti(s) -2.31 1.12 -0.12; N(s) -0.41 -0.01 0.08; Ti(s) 4.23 -0.40 0.01"}}, "notes": ["Whatever has over nine atoms other than H is in a wider cell than the rest. Each energy is taken against its own cell's clean slab."], "run_times": ["a search for a fragment's poses with the learned potential PET-MAD (142 atoms): 747 s on 16 vCPUs (Intel Xeon).", "a search for a step's saddles with the learned potential PET-MAD (142 atoms): 3,691 s on 16 vCPUs (Intel Xeon).", "rev-vdW-DF2 search for a saddle and its ends in our DFT code, with the learned potential PET-MAD choosing the steps (142 atoms): 1,207 s on 16 vCPUs (AMD EPYC).", "rev-vdW-DF2 relaxation of a slab in our DFT code (120 atoms): 53 s on 16 vCPUs (AMD EPYC).", "rev-vdW-DF2 single point on a slab in our DFT code, with a search for lower electronic states, 3 runs (120 to 142 atoms): 85 to 949 s each on 16 vCPUs (AMD EPYC, Intel Xeon).", "r²SCAN+rVV10 single point on a slab in our DFT code, with a search for lower electronic states, 2 runs (120 to 142 atoms): 175 to 297 s each on 16 vCPUs (AMD EPYC, Intel Xeon).", "optB88-vdW single point on a slab in our DFT code, with a search for lower electronic states, 2 runs (120 to 142 atoms): 63 to 102 s each on 16 vCPUs (AMD EPYC, Intel Xeon).", "RPBE single point on a slab in our DFT code, with a search for lower electronic states, 2 runs (120 to 142 atoms): 36 to 45 s each on 16 vCPUs (AMD EPYC, Intel Xeon).", "searches for saddles and their ends with a learned potential, and not DFT (142 atoms): 39 s on one shared H100.", "rev-vdW-DF2 force constants of an adsorbate by finite differences in our DFT code, 4 runs (142 atoms): 1,047 to 2,179 s each on 16 vCPUs (Intel Xeon)."]}